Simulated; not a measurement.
{"formula": "LaAgTa2O7", "space_group": "I-4m2", "property": "electric field gradients and quadrupole couplings", "method": {"name": "r²SCAN", "program": "dft", "known_error": "In our tests on 74 crystals, 83 quadrupole couplings of various elements lay typically 10% from the measured ones, and within 25% four times in five, though small ones can be far off."}, "notes": ["The gradients are for atoms at rest. Vzz is the tensor's principal value of largest size. A coupling is the size of eQVzz/h, for the isotope's tabulated quadrupole moment Q (Stone, IAEA, INDC(NDS)-0833, 2021). A site's number counts its element's sites in the structure's order.", "Spin–orbit coupling is left out, which can move the gradients at and beside Ta. In our tests it moved some heavy elements' by next to nothing, and Bi's in Bi₂Se₃ by over half.", "The remaining notes are on the crystal's structure and ground state.", "r²SCAN puts Cu's and Ag's filled d levels too high, so such a compound's gap is typically 0.8 to 1.5 eV too narrow, and can close.", "With spin–orbit coupling a gap in r²SCAN is usually too narrow, so it needn't be nearer the real one than the gap without."], "caution": "Some of these results are doubtful; see the notes after them.", "values": {"sites": {"Ag": {"Vzz_1e21_V_per_m2": 1.6, "asymmetry": 0.0}, "La": {"Vzz_1e21_V_per_m2": 3.16, "asymmetry": 0.0, "Vzz_axis": "along c", "isotope": "139La", "quadrupole_coupling_size_MHz": 15.7, "highest_NQR_line_MHz": 3.37}, "Ta": {"Vzz_1e21_V_per_m2": -10.5, "asymmetry": 0.06, "isotope": "181Ta", "quadrupole_coupling_size_MHz": 807, "highest_NQR_line_MHz": 173}, "O1": {"Vzz_1e21_V_per_m2": 0.76, "asymmetry": 0.0, "isotope": "17O", "quadrupole_coupling_size_MHz": 0.471, "highest_NQR_line_MHz": 0.141}, "O2": {"Vzz_1e21_V_per_m2": -2.54, "asymmetry": 0.84, "isotope": "17O", "quadrupole_coupling_size_MHz": 1.57, "highest_NQR_line_MHz": 0.426}, "O3": {"Vzz_1e21_V_per_m2": -2.84, "asymmetry": 0.82, "isotope": "17O", "quadrupole_coupling_size_MHz": 1.76, "highest_NQR_line_MHz": 0.479}, "O4": {"Vzz_1e21_V_per_m2": 3.82, "asymmetry": 0.84, "isotope": "17O", "quadrupole_coupling_size_MHz": 2.37, "highest_NQR_line_MHz": 0.642}}}, "structure": {"cell": {"a": 3.886, "c": 21.496}, "sites": [["Ag", "2a", 0, 0, 0], ["La", "2c", 0, 0.5, 0.25], ["Ta", "4f", 0, 0.5, 0.6446], ["O", "2d", 0, 0.5, 0.75], ["O", "4e", 0, 0, 0.1637], ["O", "4e", 0, 0, 0.3352], ["O", "4f", 0, 0.5, 0.5613]], "relaxed_in": "r²SCAN", "starting_structure": "a calculated one from the Materials Project"}, "ground_state": {"method": "r²SCAN", "program": "dft", "energy_above_hull_meV_per_atom": 57, "magnetic_order": "none"}, "notes_on_the_results": {"notes": ["Where the asymmetry is near 1, Vzz's sign and axis say little."]}, "run_times": {"this_property": ["r²SCAN single point with electric field gradients (11 atoms, 256 k-points): 16 s on 4 vCPUs (AMD EPYC)."]}}